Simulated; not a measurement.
{"formula": "MgZn2MnS4", "space_group": "I-42m", "property": "refractive index and optical absorption", "method": {"name": "r²SCAN by independent particles, moved to HSE06's gap, without excitons, local fields, phonons or spin–orbit coupling", "program": "dft", "known_error": "We have no test on magnets, and in our tests on 54 other crystals with direct gaps over 1.2 eV, it missed the refractive index measured below the gap by 3% on average."}, "notes": ["In a magnet one shift for all transitions is crude, and those within an ion's own shell, which colour many such crystals, are missing.", "The onsets share the error of HSE06's gap. In our tests on eight chalcogenides of divalent manganese, HSE06 missed the measured gap by 0.3 eV on average, and was about 1 eV too narrow in the one oxide.", "The remaining notes are on the crystal's structure and ground state.", "r²SCAN can choose the wrong magnetic order, or give one to a crystal that really has none."], "caution": "Some of these results are doubtful; see the notes after them.", "values": {"refractive_index_at_long_wavelengths": 2.19, "electronic_permittivity": 4.77, "refractive_index_at_589_nm": 2.27, "refractive_index_at_589_nm_by_polarisation": {"across c": 2.26, "along c": 2.28}, "birefringence_at_long_wavelengths": 0.012, "birefringence_at_589_nm": 0.016, "abbe_number": 20, "onset_of_direct_absorption_at_1_per_μm_eV": 3.52, "onset_above_band_gap_eV": 0.15, "onset_of_direct_absorption_at_10_per_μm_eV": 4.29, "direct_absorption_at_589_nm_per_μm": 0, "efficiency_of_an_ideal_solar_cell_0.5_μm_thick_by_direct_absorption_percent": 1.3}, "structure": {"cell": {"a": 5.488, "c": 11.092}, "sites": [["Mg", "2a", 0, 0, 0], ["Zn", "4d", 0, 0.5, 0.25], ["Mn", "2b", 0, 0, 0.5], ["S", "8i", 0.2477, 0.2477, 0.3694]], "relaxed_in": "r²SCAN", "starting_structure": "a calculated one from the Alexandria database"}, "ground_state": {"method": "r²SCAN", "program": "dft", "energy_above_hull_meV_per_atom": 30, "magnetic_order": "antiferromagnetic"}, "notes_on_the_results": {"notes": ["Every transition is moved up by 0.83 eV, which makes the least direct gap 3.36 eV, as in HSE06. That is also its band gap.", "The transition across r²SCAN's least direct gap is allowed: its Kane energy 2|p|²/m is 1.13 eV, as a mean over polarisations (0.88 across c and 1.6 along c).", "Some polarisation reaches 1 per μm at 3.40 eV, and at 3.55 eV all of them do, a spread of 0.16 eV. By axis, it is first reached at 3.52 eV across c and 3.48 eV along c.", "Up to 10 eV, the mean ε₂, smoothed, has peaks of 6.9 at 6.2 eV and 8.0 at 8.3 eV.", "The order of its spins splits polarisations that the given structure makes alike, so the spread of the onsets is unsure, and the birefringence may owe something to that order.", "The remaining notes are on the crystal's structure and ground state.", "Without a U, the gap in r²SCAN of a compound with moments on an open d shell can be several times too narrow."]}, "run_times": {"this_property": ["HSE06 single point with band energies (16 atoms, 24 k-points, bands at 5 k-points, spin-polarised): 83 s on 16 vCPUs (AMD EPYC).", "r²SCAN single point with independent-particle optics, 2 runs (16 atoms, 128 k-points, spin-polarised): 55 s (1 k-point for the optics, 40 empty bands) and 11 min (74 empty bands) on 16 vCPUs (AMD EPYC).", "Together these used 3.4 vCPU-hours."]}}